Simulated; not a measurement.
{"formula": "LaCrTiO6", "space_group": "P-31c", "property": "relaxed structure and formation energy", "method": {"name": "r²SCAN+U (U = 1 eV on Cr and 1.4 eV on Ti)", "program": "dft", "known_error": "On oxides and halides with a U in our tests, it missed measured formation enthalpies by 0.03 eV per atom and volumes by 1% on average. Its competing phases and elements may have used any of our builds. Put on one zero, their energies agreed within 0.13 meV per atom in nine of ten, but about one magnetic run in fifty ended in another state."}, "notes": ["A learned potential took the relaxation's first steps, and DFT finished it. No distortion of lower symmetry was looked for, except any that an order of spins or orbitals brings, so the crystal may be unstable against one.", "The hull is built from a list of measured and predicted phases of these elements, in the same method. Most of those were relaxed by a learned potential and then loosely by DFT, which in a few left the potential's cell as it was.", "The energies of the metals with a U, and of O₂, F₂ and Cl₂, each have a shift that is fitted to measured formation enthalpies.", "The formation energy is relative to double hcp La, Cr's fitted energy, Ti's fitted energy and O₂'s fitted energy.", "r²SCAN+U can choose the wrong magnetic order, or give one to a crystal that really has none."], "caution": "Some of these results are doubtful; see the notes after them.", "values": {"formation_energy_eV_per_atom": -2.853, "energy_above_hull_meV_per_atom": 115, "band_gap_eV": 0.46, "gap_is_direct": false, "least_direct_gap_eV": 0.49, "density_g_per_cm3": 4.89, "volume_Å3_per_atom": 12.63, "magnetic_order": "ferromagnetic", "kind_of_order_is_decided_in_this_method": true, "net_moment_μB_per_formula_unit": 1.0, "dimensions_of_bonding": 3, "is_polar": false, "nearest_neighbours_Å": {"Cr–O": 1.86, "Ti–O": 1.95, "La–O": 2.44}, "neighbours": {"La": "6 O at 2.44 Å [LaO₆ octahedron, angles 86 to 94°]", "Cr": "6 O at 1.86 Å [CrO₆ octahedron, angles 82 to 98°]", "Ti": "6 O at 1.95 Å [TiO₆ octahedron, angles 78 to 98°]", "O": "1 Cr at 1.86 Å, 1 Ti at 1.95 Å (Cr–O–Ti 100°) and 1 La at 2.44 Å"}, "shortest_distances_of_other_pairs_Å": {"Cr–Ti": 2.91, "La–Cr": 3.89, "La–Ti": 3.89}, "lowest_mixture_of_other_formulas": [{"formula": "La2Cr3O12", "space_group": "Fddd", "share_of_atoms": 0.42, "formation_energy_eV_per_atom": -2.417, "structure_is_by_analogy": true}, {"formula": "La2Ti4O11", "space_group": "C2/c", "share_of_atoms": 0.42, "formation_energy_eV_per_atom": -3.538, "structure_is_by_analogy": true}, {"formula": "Cr2O3", "space_group": "R-3c", "share_of_atoms": 0.093, "formation_energy_eV_per_atom": -2.375, "structure_is_from": "the Materials Project"}, {"formula": "La2Ti2O7", "space_group": "P2_1", "share_of_atoms": 0.068, "formation_energy_eV_per_atom": -3.661, "structure_is_from": "the Materials Project"}], "energy_above_that_mixture_meV_per_atom": 115}, "structure": {"cell": {"a": 5.046, "c": 10.311}, "sites": [["La", "2b", 0, 0, 0], ["Cr", "2c", "1/3", "2/3", 0.25], ["Ti", "2d", "2/3", "1/3", 0.25], ["O", "12i", 0.0126, 0.3864, 0.1468]], "relaxed_in": "r²SCAN+U (U = 1 eV on Cr and 1.4 eV on Ti)", "before_relaxation": {"source": "a calculated one from the Open Quantum Materials Database", "space_group": "P-31c", "cell": {"a": 5.055, "c": 10.185}, "sites": [["La", "2b", 0, 0, 0], ["Cr", "2c", "1/3", "2/3", 0.25], ["Ti", "2d", "2/3", "1/3", 0.25], ["O", "12i", 0.0121, 0.3832, 0.1447]]}}, "notes_on_the_results": {"notes": ["Through its 6 O, La shares corners with 6 Cr and 6 Ti. Through its 6 O, Cr shares edges with 3 Ti, and corners with 6 La. Through its 6 O, Ti shares edges with 3 Cr, and corners with 6 La.", "Another structure of this formula, one from the Materials Project in space group Pc, lies 82 meV per atom above the crystal.", "Occupations of the d shells' natural orbitals, out of 1 for each spin, with U = 1 eV on Cr and 1.4 eV on Ti: Cr, majority 0.96, 0.47 × 2, 0.38 × 2 and minority 0.40 × 2, 0.27 × 2, 0.19; Ti, 0.30 × 2, 0.16 × 3 in both spins.", "The electrons with a U may settle in several states, and this is the lowest that a search found in this cell.", "The band gap is indirect, from a point near k = (0.31, 0.31, 0.22) to a point near k = (0.67, −0.33, 0.37). At their nearest, the two edges' k-points lie 0.26 Å⁻¹ apart. Both edges of the gap belong to the majority spin. The least direct gap within one spin lies at a point near k = (0.32, 0.32, 0.42). Here k is in the reciprocal axes of the conventional cell.", "In our tests on oxides of tetravalent or pentavalent Cr, so narrow a gap in r²SCAN with a U was typically a quarter of HSE06's. So it may be several times too narrow, though the only one that we could set against measurement was too wide."]}, "run_times": {"relaxation_and_ground_state": ["The learned potential PET-OMat, first guess at the structure, which DFT may not use (18 atoms): 12 s on 4 vCPUs (AMD EPYC).", "r²SCAN+U single point, 12 runs (18 atoms): from 11 s (108 k-points, light settings) to 52 s (48 k-points, spin-polarised) on 4 vCPUs (AMD EPYC), summing to 5.1 min.", "r²SCAN+U single point, 13 runs (spin-polarised): from 9 s (18 atoms, 147 k-points, light settings) to 41 s (36 atoms, 54 k-points, light settings) on 16 vCPUs (AMD EPYC), summing to 4.7 min.", "r²SCAN+U search for the lowest filling of the orbitals, 2 runs (18 atoms, 12 k-points, spin-polarised, light settings): 10 s to 3.2 min each on 4 vCPUs (AMD EPYC).", "r²SCAN+U relaxation (18 atoms, 108 k-points, spin-polarised, 6 steps): 16 s on 16 vCPUs (AMD EPYC).", "r²SCAN+U single point with band energies, 3 runs (18 atoms, 256 k-points, spin-polarised): from 13 s (bands at 24 k-points) to 20 s (bands at 74 k-points) on 16 vCPUs (AMD EPYC), summing to 46 s.", "Together these used 2.1 vCPU-hours."]}}